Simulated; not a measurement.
{"material": "amorphous Ti₀.₉Zr₀.₁O₂ on monolayer MoS₂", "family": "amorphous insulators on monolayer channels", "design": {"channel": "MoS2", "host": "Ti", "guest": "Zr", "share": 0.1, "nitrogen": 0}, "what": "one periodic stack of amorphous Ti₀.₉Zr₀.₁O₂ and monolayer MoS₂, with two interfaces", "formula": "Mo12Ti34Zr4H8O80S24", "method": "A stack is periodic, with one perfect trigonal prismatic sheet of 12 formula units between the two faces of a film of the insulator. The film was melted and quenched alone by the learned potential PET-MAD, with every mass set to 25 u, and four hydrogens on each face, which extra anions balance (two H₂O in an oxide). Restraints kept it within 21 Å, the anions apart, and each hydrogen on an anion near its face. That potential, with D3's dispersion, laid the sheet on the film and set the stack's height. Then r²SCAN+rVV10 relaxed its atoms for up to about eight steps at Γ, and r²SCAN at one other k-point lined up the sheet and the film's middle by the potentials at their atoms. The insulator's edges are medians over 6 cells of the glass alone, which PET-MAD quenched and r²SCAN relaxed. They are from PBE0 with 1/ε∞ of exact exchange, in one snapshot of PET-MAD's zero-point and 300 K vibrations. The sheet is cut from the 2H crystal, as r²SCAN+rVV10 relaxes that. Its edges are the free sheet's in HSE06, each moved as spin–orbit coupling moves r²SCAN's. The code is our DFT code, but for the crystal, the spin–orbit shifts and the glass's ε∞, which are VASP's.", "check_against_measurements": {"summary": "This method failed its check, against 20 barriers for holes by photoemission on MoS₂ and WS₂ of one or more layers. A change of insulator was 1.31 eV off (root mean square), where 0.5 was allowed and predicting no change gives 1.28. The values were 1.0 eV off, and the worst, one each of TiO₂ and ZnO, 2.5 eV. Three changes of channel on silica were 0.95 eV off, against 0.57. Six conduction edges by internal photoemission were from 0.4 eV too low to 1.4 eV too high. These figures are from before hydrogen was tethered to the anions in the melt. The channel's gap, which the barrier for electrons subtracts, is unchecked, as are the density, the permittivity and the bonds.", "properties": {}}, "caveats": ["The barriers rest on the dipoles of the film's faces, which the potential and the assumed amount of hydrogen set, and the standard errors leave that out. The potential feels no long-range field, and nothing keeps a film unpolarised. So a stack's barriers are for the film's middle, between faces whose own can differ by 2 eV. An insulator that is grown on a sheet may meet it quite differently, and its screening of the sheet's gap isn't included.", "A stack has a gap if r²SCAN gives it over 0.3 eV at its one k-point. The others are averaged in, and the mean is unsound if they are the majority.", "By our own rule, a cell is partly crystallised if its cations' strongest Bragg peak is over half a perfect crystal's. Glassy ones have 0.15 to 0.4 of it, and some lie between.", "The hybrid's gaps of these glasses can miss those of real films by about 2 eV either way. Silica's is 9.9 eV against a measured 8.9 (Afanas'ev and Stesmans, 2000).", "The quick quench leaves defects in some films, such as molecules of water, or silicon with under four anions."], "against_photoemission": "This very pair wasn't compared. In the check's TiO₂ on monolayer MoS₂, the barrier for holes is within 0.1 eV of one group's measured value. In the check's TiO₂ on multilayer MoS₂, the barrier for holes is 2.49 eV above one group's measured value. Those two groups' measurements conflict by about 2.5 eV, once the calculated change with thickness is allowed for. This design may miss by another amount.", "this_stack": {"electron_barrier_ev": 0.524, "hole_barrier_ev": 2.223, "r2scan_gap_at_one_k_point_ev": 1.682}, "mean_of_all_stacks": {"electron_barrier_ev": 0.521, "hole_barrier_ev": 2.227, "percent_with_a_gap": 100.0}, "partly_crystallised": false, "strongest_bragg_peak_of_the_cations": 0.319, "closest_pair_across_without_hydrogen": {"atoms": "S–O", "angstrom": 2.9}, "hydrogens_on_no_anion": 0, "oxygens_with_two_or_more_hydrogens": 0, "quench_ps": 15.3, "structure_from_learned_potential": {"lattice_angstrom": [[11.0, 0.0, 0.0], [-5.5, 9.526, 0.0], [0.0, 0.0, 24.748]], "sites_fractional": [["Mo", 0.1917, 0.6614, 0.0595], ["S", 0.8566, 0.3281, 0.9965], ["S", 0.8574, 0.3288, 0.1221], ["Mo", 0.3597, 0.9951, 0.061], ["S", 0.0242, 0.6623, 0.9971], ["S", 0.0235, 0.6616, 0.1218], ["Mo", 0.1924, 0.162, 0.0599], ["S", 0.8579, 0.8283, 0.9967], ["S", 0.8563, 0.8283, 0.1222], ["Mo", 0.3583, 0.4949, 0.0586], ["S", 0.0246, 0.1619, 0.9972], ["S", 0.0237, 0.162, 0.1221], ["Mo", 0.5238, 0.8277, 0.0593], ["S", 0.191, 0.4952, 0.9962], ["S", 0.1925, 0.4941, 0.1214], ["Mo", 0.524, 0.3281, 0.0593], ["S", 0.1956, 0.9952, 0.9989], ["S", 0.1913, 0.9955, 0.1232], ["Mo", 0.6901, 0.6615, 0.0592], ["S", 0.3577, 0.3272, 0.9963], ["S", 0.3585, 0.3299, 0.1222], ["Mo", 0.8564, 0.9942, 0.0593], ["S", 0.5246, 0.6622, 0.9961], ["S", 0.5237, 0.6612, 0.1219], ["Mo", 0.6902, 0.1616, 0.0594], ["S", 0.3579, 0.8294, 0.9971], ["S", 0.3581, 0.8267, 0.1229], ["Mo", 0.8561, 0.4944, 0.0592], ["S", 0.5235, 0.1609, 0.9969], ["S", 0.526, 0.1638, 0.1229], ["Mo", 0.0246, 0.8291, 0.0599], ["S", 0.69, 0.4948, 0.9963], ["S", 0.6901, 0.4954, 0.1219], ["Mo", 0.0242, 0.329, 0.0592], ["S", 0.6902, 0.995, 0.9967], ["S", 0.69, 0.9949, 0.1221], ["O", 0.5456, 0.2887, 0.4032], ["Ti", 0.4107, 0.666, 0.7785], ["O", 0.8491, 0.4079, 0.5672], ["O", 0.1212, 0.3159, 0.4153], ["Ti", 0.1593, 0.0847, 0.6373], ["Ti", 0.1812, 0.8644, 0.42], ["Ti", 0.9251, 0.106, 0.6943], ["Ti", 0.0243, 0.4533, 0.7351], ["O", 0.0379, 0.9252, 0.4336], ["O", 0.0428, 0.1397, 0.4837], ["O", 0.3681, 0.3593, 0.4833], ["O", 0.993, 0.6825, 0.4067], ["O", 0.3176, 0.9739, 0.5728], ["Ti", 0.7737, 0.7956, 0.7712], ["O", 0.5996, 0.1035, 0.4604], ["Ti", 0.4124, 0.8885, 0.3578], ["O", 0.8096, 0.9742, 0.7357], ["O", 0.4908, 0.3448, 0.8402], ["Zr", 0.8668, 0.7297, 0.4664], ["Zr", 0.6799, 0.4324, 0.5528], ["O", 0.3022, 0.7855, 0.4227], ["O", 0.8674, 0.7717, 0.7032], ["O", 0.0269, 0.4304, 0.6493], ["O", 0.6152, 0.5229, 0.3058], ["Ti", 0.9268, 0.4977, 0.4264], ["Ti", 0.3975, 0.23, 0.4484], ["O", 0.3609, 0.4698, 0.7768], ["O", 0.7564, 0.9402, 0.5278], ["O", 0.5893, 0.7571, 0.7958], ["O", 0.1744, 0.6104, 0.7758], ["O", 0.5015, 0.454, 0.582], ["O", 0.0579, 0.2884, 0.7314], ["O", 0.0972, 0.0908, 0.7069], ["Ti", 0.0632, 0.778, 0.7038], ["Ti", 0.4778, 0.1866, 0.8129], ["O", 0.6261, 0.2979, 0.6283], ["O", 0.0857, 0.2041, 0.6144], ["Ti", 0.2588, 0.4994, 0.401], ["O", 0.3275, 0.0366, 0.4655], ["Zr", 0.5792, 0.8507, 0.5737], ["Ti", 0.2062, 0.2569, 0.7597], ["Ti", 0.1297, 0.8672, 0.5601], ["O", 0.5575, 0.9278, 0.6422], ["O", 0.1334, 0.0464, 0.5602], ["O", 0.4273, 0.7058, 0.7051], ["O", 0.4052, 0.5015, 0.3688], ["Ti", 0.4191, 0.8747, 0.7], ["O", 0.1214, 0.5694, 0.2287], ["O", 0.9219, 0.8287, 0.5405], ["O", 0.1321, 0.7811, 0.4959], ["O", 0.598, 0.3146, 0.7539], ["O", 0.1615, 0.4489, 0.5403], ["O", 0.2715, 0.9407, 0.3593], ["O", 0.14, 0.147, 0.8161], ["O", 0.5226, 0.2492, 0.518], ["O", 0.8666, 0.2889, 0.4613], ["O", 0.5374, 0.4653, 0.6905], ["O", 0.3677, 0.5965, 0.4642], ["O", 0.0761, 0.9928, 0.9049], ["O", 0.3084, 0.0278, 0.8285], ["O", 0.9154, 0.1958, 0.5434], ["O", 0.3516, 0.8131, 0.2914], ["O", 0.8102, 0.1716, 0.6635], ["Ti", 0.9569, 0.0443, 0.5539], ["O", 0.1, 0.5182, 0.4528], ["O", 0.772, 0.0264, 0.428], ["O", 0.4079, 0.5982, 0.2645], ["O", 0.1198, 0.6722, 0.5805], ["O", 0.8162, 0.3786, 0.3738], ["O", 0.7475, 0.7615, 0.415], ["O", 0.4049, 0.8685, 0.7742], ["O", 0.8855, 0.3794, 0.7727], ["O", 0.3414, 0.7045, 0.8535], ["Ti", 0.1096, 0.966, 0.8354], ["O", 0.6505, 0.7303, 0.6245], ["O", 0.9777, 0.5938, 0.6938], ["Ti", 0.7296, 0.8893, 0.3781], ["Ti", 0.8373, 0.7764, 0.6314], ["Ti", 0.6488, 0.1352, 0.6366], ["O", 0.427, 0.6445, 0.5649], ["Ti", 0.5007, 0.2609, 0.6875], ["Ti", 0.465, 0.5319, 0.5133], ["Ti", 0.2605, 0.6287, 0.2777], ["O", 0.6139, 0.1618, 0.8418], ["O", 0.8201, 0.6039, 0.6067], ["Ti", 0.5293, 0.6245, 0.3183], ["Ti", 0.1414, 0.389, 0.6118], ["O", 0.936, 0.0334, 0.3532], ["Zr", 0.2546, 0.6731, 0.5073], ["O", 0.6322, 0.0834, 0.5602], ["O", 0.9136, 0.8715, 0.8157], ["O", 0.2958, 0.4608, 0.6504], ["O", 0.252, 0.1735, 0.3984], ["O", 0.3571, 0.2352, 0.7457], ["Ti", 0.9597, 0.5413, 0.6138], ["Ti", 0.5329, 0.4459, 0.7763], ["O", 0.695, 0.6019, 0.7829], ["Ti", 0.0396, 0.3204, 0.4854], ["Ti", 0.0735, 0.1048, 0.4132], ["Ti", 0.2329, 0.7766, 0.8115], ["Ti", 0.4547, 0.0523, 0.5209], ["Ti", 0.4862, 0.5473, 0.6399], ["O", 0.5382, 0.7991, 0.3626], ["O", 0.8185, 0.5195, 0.4785], ["Ti", 0.7536, 0.1022, 0.493], ["O", 0.3385, 0.1863, 0.6435], ["O", 0.57, 0.0675, 0.3511], ["O", 0.8925, 0.9725, 0.6262], ["O", 0.7226, 0.7963, 0.3054], ["O", 0.2458, 0.8247, 0.6826], ["Ti", 0.6583, 0.2134, 0.3966], ["O", 0.6499, 0.5967, 0.5042], ["O", 0.0657, 0.8694, 0.6353], ["O", 0.1248, 0.7899, 0.8706], ["O", 0.5099, 0.0899, 0.6926], ["O", 0.1922, 0.5526, 0.3435], ["O", 0.1087, 0.8281, 0.7733], ["O", 0.4369, 0.8589, 0.5203], ["H", 0.5949, 0.4423, 0.3277], ["H", 0.7852, 0.7598, 0.2999], ["H", 0.9638, 0.0098, 0.3197], ["H", 0.0708, 0.6087, 0.2111], ["H", 0.0678, 0.0757, 0.9085], ["H", 0.709, 0.2255, 0.8296], ["H", 0.1552, 0.8013, 0.9076], ["H", 0.4229, 0.7734, 0.8731]]}, "structure_after_r2scan": {"lattice_angstrom": [[11.0, 0.0, 0.0], [-5.5, 9.526, 0.0], [0.0, 0.0, 24.748]], "sites_fractional": [["Mo", 0.2424, 0.6626, 0.0633], ["S", 0.9082, 0.3291, 0.0001], ["S", 0.9083, 0.3301, 0.1265], ["Mo", 0.4089, 0.9959, 0.0641], ["S", 0.0755, 0.6633, 0.0002], ["S", 0.0744, 0.6638, 0.1251], ["Mo", 0.2425, 0.1629, 0.0635], ["S", 0.9073, 0.829, 0.0004], ["S", 0.9083, 0.8295, 0.1266], ["Mo", 0.4085, 0.4958, 0.0632], ["S", 0.0751, 0.164, 0.0012], ["S", 0.0753, 0.1632, 0.1265], ["Mo", 0.5752, 0.8291, 0.0636], ["S", 0.242, 0.4962, 0.0001], ["S", 0.243, 0.4964, 0.1264], ["Mo", 0.5749, 0.3292, 0.0634], ["S", 0.2444, 0.9968, 0.0008], ["S", 0.2417, 0.9963, 0.1268], ["Mo", 0.7417, 0.6625, 0.0635], ["S", 0.4084, 0.329, 0.0001], ["S", 0.4087, 0.3297, 0.1265], ["Mo", 0.9079, 0.9957, 0.0636], ["S", 0.5753, 0.6628, 0.0002], ["S", 0.575, 0.6621, 0.1266], ["Mo", 0.7419, 0.1628, 0.0635], ["S", 0.409, 0.8297, 0.0005], ["S", 0.4083, 0.8283, 0.127], ["Mo", 0.9074, 0.4955, 0.0629], ["S", 0.5749, 0.1621, 0.0005], ["S", 0.5757, 0.1632, 0.1268], ["Mo", 0.0752, 0.8309, 0.0631], ["S", 0.7409, 0.4957, 0.0], ["S", 0.7417, 0.4957, 0.1264], ["Mo", 0.0753, 0.3306, 0.0636], ["S", 0.7416, 0.9959, 0.0004], ["S", 0.7416, 0.996, 0.1267], ["O", 0.5306, 0.286, 0.4027], ["Ti", 0.3893, 0.6601, 0.7748], ["O", 0.8349, 0.4093, 0.5657], ["O", 0.11, 0.3171, 0.416], ["Ti", 0.1488, 0.085, 0.6357], ["Ti", 0.1643, 0.864, 0.4188], ["Ti", 0.9108, 0.105, 0.6939], ["Ti", 0.0145, 0.4563, 0.7337], ["O", 0.0237, 0.9263, 0.4337], ["O", 0.0148, 0.1352, 0.482], ["O", 0.3528, 0.3611, 0.4825], ["O", 0.9765, 0.6827, 0.4062], ["O", 0.2977, 0.9771, 0.5733], ["Ti", 0.7598, 0.7923, 0.7716], ["O", 0.5826, 0.1059, 0.4611], ["Ti", 0.392, 0.8823, 0.3566], ["O", 0.7979, 0.9719, 0.7359], ["O", 0.4734, 0.3399, 0.8368], ["Zr", 0.8504, 0.7303, 0.4654], ["Zr", 0.6659, 0.4341, 0.5516], ["O", 0.2864, 0.7877, 0.4229], ["O", 0.8512, 0.771, 0.7026], ["O", 0.0117, 0.4295, 0.6483], ["O", 0.6138, 0.5302, 0.3062], ["Ti", 0.9097, 0.4966, 0.4253], ["Ti", 0.383, 0.2307, 0.4477], ["O", 0.3433, 0.4641, 0.7737], ["O", 0.7402, 0.9431, 0.5271], ["O", 0.5704, 0.7449, 0.7907], ["O", 0.1656, 0.6173, 0.7711], ["O", 0.4892, 0.4584, 0.5813], ["O", 0.0446, 0.2865, 0.7306], ["O", 0.084, 0.0896, 0.7048], ["Ti", 0.0449, 0.7767, 0.7038], ["Ti", 0.4569, 0.1833, 0.8061], ["O", 0.6145, 0.301, 0.6267], ["O", 0.0658, 0.1988, 0.6148], ["Ti", 0.2541, 0.499, 0.4017], ["O", 0.3117, 0.0376, 0.4652], ["Zr", 0.5629, 0.8517, 0.5732], ["Ti", 0.193, 0.2539, 0.7582], ["Ti", 0.1091, 0.8669, 0.5586], ["O", 0.544, 0.9298, 0.6419], ["O", 0.1148, 0.048, 0.5586], ["O", 0.4054, 0.7008, 0.7006], ["O", 0.4011, 0.4991, 0.3714], ["Ti", 0.4041, 0.8746, 0.6987], ["O", 0.1059, 0.5423, 0.2319], ["O", 0.9055, 0.8262, 0.5401], ["O", 0.1149, 0.7807, 0.4953], ["O", 0.5861, 0.3232, 0.7507], ["O", 0.1485, 0.4475, 0.5391], ["O", 0.2541, 0.9381, 0.3579], ["O", 0.1289, 0.1422, 0.8145], ["O", 0.5053, 0.2501, 0.5182], ["O", 0.8498, 0.2895, 0.461], ["O", 0.5212, 0.4696, 0.6898], ["O", 0.3541, 0.6004, 0.4646], ["O", 0.0888, 0.9959, 0.9059], ["O", 0.2916, 0.0107, 0.8196], ["O", 0.9015, 0.2013, 0.5443], ["O", 0.3342, 0.8085, 0.2894], ["O", 0.7958, 0.1715, 0.6636], ["Ti", 0.9397, 0.0487, 0.5545], ["O", 0.082, 0.5177, 0.4529], ["O", 0.7457, 0.0275, 0.4265], ["O", 0.4005, 0.5954, 0.265], ["O", 0.1045, 0.6706, 0.5792], ["O", 0.7998, 0.3751, 0.3732], ["O", 0.7344, 0.7678, 0.4138], ["O", 0.4009, 0.869, 0.7719], ["O", 0.8751, 0.3819, 0.7713], ["O", 0.3256, 0.7007, 0.8491], ["Ti", 0.0919, 0.96, 0.8347], ["O", 0.6348, 0.7313, 0.6231], ["O", 0.9624, 0.5932, 0.6923], ["Ti", 0.7104, 0.8918, 0.3769], ["Ti", 0.8208, 0.7757, 0.6305], ["Ti", 0.6348, 0.1366, 0.6363], ["O", 0.4111, 0.6447, 0.5652], ["Ti", 0.488, 0.2663, 0.6847], ["Ti", 0.4506, 0.5329, 0.5133], ["Ti", 0.2515, 0.6229, 0.278], ["O", 0.5998, 0.1601, 0.8274], ["O", 0.8045, 0.6031, 0.606], ["Ti", 0.5199, 0.6236, 0.3194], ["Ti", 0.1224, 0.3845, 0.6101], ["O", 0.9203, 0.0381, 0.3534], ["Zr", 0.2363, 0.6734, 0.5071], ["O", 0.6167, 0.0851, 0.5601], ["O", 0.8961, 0.872, 0.8189], ["O", 0.2765, 0.4533, 0.6486], ["O", 0.2365, 0.1727, 0.3981], ["O", 0.3429, 0.2279, 0.7438], ["Ti", 0.9446, 0.541, 0.6129], ["Ti", 0.5237, 0.4512, 0.7751], ["O", 0.6924, 0.6012, 0.783], ["Ti", 0.0233, 0.3216, 0.4843], ["Ti", 0.058, 0.1054, 0.4124], ["Ti", 0.2263, 0.789, 0.8091], ["Ti", 0.4353, 0.0531, 0.5216], ["Ti", 0.4678, 0.5503, 0.6389], ["O", 0.5181, 0.7923, 0.3628], ["O", 0.801, 0.5188, 0.4773], ["Ti", 0.7374, 0.1046, 0.4928], ["O", 0.3271, 0.1963, 0.6405], ["O", 0.5507, 0.0606, 0.3512], ["O", 0.8717, 0.9703, 0.6255], ["O", 0.705, 0.8029, 0.3041], ["O", 0.2308, 0.8318, 0.6834], ["Ti", 0.6419, 0.2083, 0.396], ["O", 0.6352, 0.5994, 0.5026], ["O", 0.0472, 0.8678, 0.6341], ["O", 0.1163, 0.7874, 0.8696], ["O", 0.4944, 0.0936, 0.691], ["O", 0.1894, 0.5575, 0.3456], ["O", 0.0798, 0.8171, 0.7742], ["O", 0.4175, 0.8598, 0.5214], ["H", 0.5982, 0.4499, 0.3274], ["H", 0.7747, 0.7774, 0.295], ["H", 0.9473, 0.0328, 0.3169], ["H", 0.0626, 0.5804, 0.2087], ["H", 0.075, 0.0747, 0.9133], ["H", 0.695, 0.2277, 0.816], ["H", 0.1435, 0.8011, 0.9072], ["H", 0.4067, 0.7634, 0.8704]]}, "definitions": "The barrier for holes is the channel's valence edge less the insulator's, and that for electrons is the insulator's conduction edge less the channel's. By our own rule, the glass's valence edge passes over one filled level for every 20 anions, which in oxides usually puts it 0.2 to 0.7 eV under the highest, and with nitrogen can put it further. Its conduction edge passes over up to as many empty levels that are spread over fewer than ten atoms.", "run_times": ["r²SCAN and HSE06 on the channel in our DFT code, 2 runs (3 to 12 atoms): 8 to 30 s each on 16 vCPUs (AMD EPYC, Intel Xeon).", "melt, quench and vibrations of the glass with PET-MAD, 6 runs (102 atoms): 1,871 to 3,181 s each on 4 vCPUs (AMD EPYC).", "r²SCAN relaxation of the glass in our DFT code, 6 runs (102 atoms): 281 to 571 s each on 16 vCPUs (AMD EPYC, Intel Xeon).", "levels of the glass in our DFT code, once with HSE06 and twice with dielectric-dependent PBE0, 6 runs (102 atoms): 290 to 470 s each on 16 vCPUs (AMD EPYC, Intel Xeon).", "melt and quench of the film with PET-MAD, 16 runs (126 atoms): 878 to 4,429 s each on 4 vCPUs (AMD EPYC, Intel Xeon).", "relaxation of the sheet on the film with PET-MAD and D3, 16 runs (162 atoms): 410 to 1,611 s each on 4 vCPUs (AMD EPYC, Intel Xeon).", "r²SCAN+rVV10 relaxation of the stack in our DFT code, 15 runs (162 atoms): 62 to 128 s each on 16 vCPUs (AMD EPYC, Intel Xeon).", "r²SCAN+rVV10 relaxation of the stack in our DFT code, with no result as it stopped with an error, 2 runs: 146 to 153 s each on 16 vCPUs (AMD EPYC)."]}